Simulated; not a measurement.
{"formula": "MgSnN2", "space_group": "I-42d", "property": "band gap", "method": {"name": "HSE06, without phonons or spin–orbit coupling, but for the values that name the coupling", "program": "dft", "known_error": "In our tests on 150 semiconductors to which it gave 1 to 4 eV, HSE06 missed the measured gap by 0.3 eV on average, and was up to about 1 eV too narrow in ionic ones."}, "notes": ["The change that spin–orbit coupling makes to the gap is from HSE06 made self-consistent with it."], "structure": {"cell": {"a": 4.83, "c": 9.564}, "sites": [["Mg", "4a", 0, 0, 0], ["Sn", "4b", 0, 0, 0.5], ["N", "8d", 0.254, 0.25, 0.125]], "relaxed_in": "r²SCAN", "starting_structure": "a calculated one from the Open Quantum Materials Database"}, "values": {"band_gap_eV": 2.18, "gap_type": "direct", "valence_top_at": "Γ", "conduction_bottom_at": "Γ", "least_direct_gap_eV": 2.18, "band_gap_with_spin_orbit_eV": 2.17, "least_direct_gap_with_spin_orbit_eV": 2.17}, "measured": ["Measured on MgSnN2 (alloy, Fm-3m): band gap 2.3 eV."], "ground_state": {"method": "r²SCAN", "program": "dft", "energy_above_hull_meV_per_atom": 21, "band_gap_eV": 1.5, "band_gap_with_spin_orbit_eV": 1.5, "magnetic_order": "none"}, "notes_on_the_results": {"notes": ["The remaining notes are on the crystal's structure and ground state.", "The crystal lies 21 meV per atom above another structure of this formula, one from the Materials Project in space group Pna2_1."]}, "run_times": {"this_property": ["HSE06 single point, 2 runs (8 atoms): 5 s (32 k-points) and 13 s (147 k-points) on 16 vCPUs (AMD EPYC).", "HSE06+SOC single point (8 atoms, 32 k-points): 23 s on 16 vCPUs (AMD EPYC).", "Together these used 11 vCPU-minutes."]}}